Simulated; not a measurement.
{"formula": "La2ScSb2", "space_group": "P4/mbm", "property": "orbital make-up of the electronic states", "method": {"name": "r²SCAN+rVV10, with Löwdin's projections of the states", "program": "our DFT code", "known_error": "In our tests on 61 crystals, our DFT code and VASP agreed within 0.05 eV on a centre and 1 point on a share nine times in ten, but another choice of orbitals often changes a share by 10 to 60% of itself, and typically moves a centre by 0.1 eV, or by 0.3 for an early metal's d and 0.7 for a metal's p."}, "notes": ["Our DFT code projects the states on free atoms' orbitals, made orthogonal by Löwdin's method, and our own script averages over energy, so counts and shares are approximate.", "A shell's centre is the mean energy of the middle 80% of its filled states, over all its element's atoms, and its marks are the means around their 10% and 90% points. Its count includes its share of the bonds, so a formally empty shell has one too.", "Energies are from the Fermi level, and states are counted down to −12 eV, or −17 for La 5d, Sc 3d, Sb 5s and Sb 5p. A shell may have gaps between its marks, so its centre is a mean and needn't be a level. Weight in a distant band can pull a mark far out, and the centre too.", "Densities of states are of both spins, and are converged to about 5%, except beside narrow peaks and in dips. Those at the Fermi level are averaged over about 0.1 eV, so beside a steep edge they take in its tail.", "The rest of the states lies in shells that aren't named, such as most elements' outer s, or in no orbital, as between the atoms. Most metals' empty p shells aren't projected on, so their neighbours' counts and shares take in part of that weight.", "The d shells of La and Sc are wide enough to take in part of the neighbours' states, so their weight in the filled states and at the Fermi level can be too high.", "The f shell of La is empty in the free atom, so its count is mixed in from other states, and its weight in the filled states and at the Fermi level depends much on the projection.", "These states are calculated without spin–orbit coupling, which would split Sb 5p."], "caution": "The crystal's structure or ground state is in some doubt; see the notes after the results.", "structure": {"cell": {"a": 8.184, "c": 4.484}, "sites": [["La", "4g", 0.1532, 0.6532, 0], ["Sc", "2b", 0, 0, 0.5], ["Sb", "4h", 0.3448, 0.8448, 0.5]], "relaxed_in": "r²SCAN+rVV10", "starting_structure": "a calculated one from the Alexandria database"}, "values": {"filled_shells": {"La 5d": {"electrons_per_atom": 2.3, "centre_eV": -2.3, "lower_mark_eV": null, "upper_mark_eV": -0.4}, "La 4f": {"electrons_per_atom": 0.2, "centre_eV": -1.88, "lower_mark_eV": -4.6, "upper_mark_eV": -0.3}, "Sc 3d": {"electrons_per_atom": 1.6, "centre_eV": -1.43, "lower_mark_eV": -4.4, "upper_mark_eV": -0.1}, "Sb 5s": {"electrons_per_atom": 1.5, "centre_eV": -9.57, "lower_mark_eV": -10.1, "upper_mark_eV": -8.7}, "Sb 5p": {"electrons_per_atom": 3.7, "centre_eV": -2.88, "lower_mark_eV": -4.1, "upper_mark_eV": -1.5}}, "states_at_the_fermi_level_per_eV_per_atom": 0.86, "mean_states_per_eV_per_atom_in_ranges_from_the_fermi_level": {"−1.5 to 0 eV": 0.49, "−0.3 to 0 eV": 0.61, "0 to 0.3 eV": 1.04, "0 to 1.5 eV": 1.19}, "shares_at_the_fermi_level_percent": {"La 5d": 45, "Sc 3d": 42, "La 4f": 4, "Sb 5p": 3, "the rest": 6}, "states_at_the_fermi_level_per_eV_per_atom_of_its_element": {"La 5d": 0.96, "La 4f": 0.087, "Sc 3d": 1.78, "Sb 5s": 0.008, "Sb 5p": 0.073}}, "ground_state": {"method": "r²SCAN+rVV10", "program": "our DFT code", "energy_above_hull_meV_per_atom": 86, "magnetic_order": "ferromagnetic"}, "notes_on_the_results": {"notes": ["Part of La 5d lies far down, among the s bands, which pull its lower mark down to −6.9 eV, so that isn't given as a value.", "Within 1.5 eV of the Fermi level the density of states, per eV and atom and averaged over about 0.1 eV, is highest (2.07) at the upper end of that range. Within 1.5 eV of the Fermi level it is lowest (0.28) at −0.35 eV.", "The remaining notes are on the crystal's structure and ground state.", "DFT often gives a metal weak moments that the real one lacks, so this one's may not be real."]}, "run_times": {"this_property": ["Our DFT code, r²SCAN+rVV10 single point with density of states (10 atoms, 200 k-points, 960-point k-mesh for the density of states, spin-polarised): 98 s on 16 vCPUs (Intel Xeon)."]}}